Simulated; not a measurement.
{"formula": "(NH4)2NaInF6", "space_group": "Fm-3m", "property": "Seebeck coefficient against doping and temperature", "of": {"carriers": "electrons"}, "method": {"name": "Boltzmann equation at a constant relaxation time, on HSE06's bands with spin–orbit coupling, as our own script fitted them to its levels and r²SCAN's", "program": "The DFT code and BoltzTraP2 26.3.1", "known_error": "In our only tests with gaps over 1 eV in r²SCAN, on three oxides and TiCoSb, whose gaps reach 2.2 eV, it fell short of all 14 measured coefficients, typically by a third."}, "notes": ["BoltzTraP2 interpolated the bands from 58 k-points that symmetry leaves distinct, and misses further points near the edges by about 4 meV.", "Each mass is that of one parabolic band with as many electrons and the same conductivity or Seebeck coefficient.", "While one sign of carrier conducts, the coefficient depends on how the relaxation time changes with energy, and not on its length. The second set of values has scattering in proportion to the density of states, which in doped crystals missed measurements by more, nearly always falling short, and sometimes had the wrong sign.", "The highest power factor is sought among the dopings of 10¹⁷ to 10²¹ per cm³ that give the coefficient the carriers' own sign, and leave the Fermi level within 0.5 eV of the gap.", "Doping only moves the Fermi level in the static crystal's bands, which is crude at 10²¹ per cm³. Phonon drag and polarons are left out, and whether the crystal can be so doped or so heated isn't calculated.", "The remaining notes are on the crystal's structure and ground state.", "The gap in r²SCAN is typically 20 to 30% too narrow, by our tests."], "caution": "Some of these results are doubtful; see the notes after them.", "values": {"net_doping_per_cm3": [1e+18, 1e+19, 1e+20, 1e+21], "seebeck_coefficient_microvolt_per_K": {"300 K": [-417, -225, -75, null], "600 K": [-507, -311, -134, null], "900 K": [-560, -363, -177, null]}, "seebeck_coefficient_with_scattering_by_density_of_states_microvolt_per_K": {"300 K": [-368, -182, -50, null], "600 K": [-459, -264, -97, null], "900 K": [-511, -315, -134, null]}, "conductivity_over_relaxation_time_1e18_per_ohm_m_s": {"300 K": [0.05, 0.5, 4.9, null], "600 K": [0.049, 0.49, 4.8, null], "900 K": [0.048, 0.48, 4.7, null]}, "fermi_level_above_the_conduction_band_bottom_eV": {"300 K": [-0.06, 0.01, 0.14, null], "600 K": [-0.17, -0.05, 0.12, null], "900 K": [-0.31, -0.13, 0.09, null]}, "conductivity_mass_in_electron_masses": {"300 K": [0.56, 0.56, 0.58, null], "600 K": [0.57, 0.57, 0.59, null], "900 K": [0.59, 0.59, 0.6, null]}, "seebeck_mass_in_electron_masses": {"300 K": [0.55, 0.55, 0.56, null], "600 K": [0.56, 0.56, 0.56, null], "900 K": [0.56, 0.56, 0.56, null]}, "highest_power_factor_over_relaxation_time_1e10_W_per_m_K2_s": {"300 K": 3.1, "600 K": 8.6, "900 K": 15}, "doping_at_that_power_factor_per_cm3": {"300 K": 4e+19, "600 K": 1e+20, "900 K": 2e+20}, "seebeck_coefficient_at_that_power_factor_microvolt_per_K": {"300 K": -130, "600 K": -131, "900 K": -134}, "gap_of_these_bands_eV": 7.56}, "structure": {"cell": {"a": 8.571}, "sites": [["Na", "4a", 0, 0, 0], ["In", "4b", 0.5, 0.5, 0.5], ["N", "8c", 0.25, 0.25, 0.25], ["H", "32f", 0.1812, 0.1812, 0.1812], ["F", "24e", 0.2569, 0, 0]], "relaxed_in": "r²SCAN", "starting_structure": "a calculated one from the Materials Project"}, "ground_state": {"method": "r²SCAN", "program": "dft", "energy_above_hull_meV_per_atom": 7, "magnetic_order": "none"}, "notes_on_the_results": {"notes": ["The bands are r²SCAN's, corrected by a fit to HSE06's own levels at 60 k-points. Near the edges the fit misses a point that is left out of it by about 11 meV, on average.", "The bands have a gap of 7.56 eV, against a gap of 6.17 eV in r²SCAN with spin–orbit coupling.", "Within 0.3 eV of their bottom, the conduction bands have minima at Γ (one valley). Near the valence band's top the fit misses one of HSE06's own levels by 45 meV.", "A null Seebeck coefficient at one doping is where the Fermi level would lie over 0.5 eV beyond the gap, which wasn't calculated."]}, "run_times": {"this_property": ["r²SCAN+SOC single point with band energies, 4 runs (18 atoms, 4×4×4 k-mesh): from 7 s (bands at 16 k-points) to 18 s (bands at 57 k-points) on 16 vCPUs, summing to 46 s.", "r²SCAN+SOC single point with band energies (18 atoms, 4×4×4 k-mesh, bands at 4 k-points): 20 s on 4 vCPUs (Intel Xeon).", "Gaussian-process model of a hybrid's correction to the bands, 4 runs: 2 to 3 s each on 4 vCPUs (AMD EPYC), summing to 10 s.", "HSE06+SOC single point with band energies, 3 runs (18 atoms, 3×3×3 k-mesh, light settings): from 39 s (bands at 20 k-points) to 85 s (bands at 26 k-points) on 16 vCPUs, summing to 3.0 min.", "BoltzTraP2, band interpolation and Boltzmann transport (18 atoms, 15 bands, 58 irreducible k-points): 9 s on 4 vCPUs (AMD EPYC).", "BoltzTraP2, band interpolation and search for valleys (18 atoms, 15 bands, 58 irreducible k-points): 3 s on 4 vCPUs (AMD EPYC).", "Together these used 62 vCPU-minutes."]}}